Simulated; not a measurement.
{"formula": "Sr2CaGa2Ge2", "space_group": "Immm", "property": "relaxed structure and formation energy", "method": {"name": "r²SCAN", "program": "dft", "known_error": "On alloys and other crystals with few anions or none in our tests, it missed measured formation enthalpies by 0.05 eV per atom and volumes by 1.5% on average. Its competing phases and elements may have used any of our builds. Put on one zero, their energies agreed within 0.13 meV per atom in nine of ten, but about one magnetic run in fifty ended in another state."}, "notes": ["A learned potential took the relaxation's first steps, and DFT finished it. No distortion of lower symmetry was looked for, except any that an order of spins or orbitals brings, so the crystal may be unstable against one.", "The hull is built from a list of measured and predicted phases of these elements, in the same method. Most of those were relaxed by a learned potential and then loosely by DFT, which in a few left the potential's cell as it was.", "The states at the Fermi level are averaged over about 0.1 eV.", "The formation energy is relative to fcc Sr (ferromagnetic in r²SCAN, unlike the real metal; the moments lower that metal by about 8 meV per Sr atom), fcc Ca, α-Ga and diamond Ge.", "Our list of phases has no other structure of this formula, so none was compared."], "values": {"formation_energy_eV_per_atom": -0.673, "energy_above_hull_meV_per_atom": 27, "cohesive_energy_eV_per_atom": 3.4, "band_gap_eV": 0.0, "states_at_fermi_level_per_eV_per_atom": 0.27, "unenhanced_sommerfeld_coefficient_mJ_per_K2_per_mol_of_atoms": 0.63, "density_g_per_cm3": 4.48, "volume_Å3_per_atom": 26.46, "magnetic_order": "none", "dimensions_of_bonding": 3, "is_polar": false, "nearest_neighbours_Å": {"Ga–Ga": 2.39, "Ga–Ge": 2.52, "Sr–Ge": 3.25, "Ca–Ga": 3.36}, "neighbours": {"Sr": "5 Ge (4 at 3.25 and 1 at 3.41 Å), 2 Ga at 3.25 Å, 2 Ca at 4.02 Å and 6 Sr (4 at 4.07 and 2 at 4.16 Å)", "Ca": "8 Ga at 3.36 Å, 4 Ge at 3.51 Å and 4 Sr at 4.02 Å", "Ga": "1 Ga at 2.39 Å, 2 Ge at 2.52 Å, 2 Sr at 3.25 Å and 4 Ca at 3.36 Å", "Ge": "2 Ga at 2.52 Å (111° apart), 5 Sr (4 at 3.25 and 1 at 3.41 Å) and 2 Ca at 3.51 Å"}, "lowest_mixture_of_other_formulas": [{"formula": "Sr3Ga2Ge2", "space_group": "Immm", "share_of_atoms": 0.667, "formation_energy_eV_per_atom": -0.697, "structure_is_by_analogy": true}, {"formula": "Ca3Ga2Ge2", "space_group": "Immm", "share_of_atoms": 0.333, "formation_energy_eV_per_atom": -0.706, "structure_is_by_analogy": true}], "energy_above_that_mixture_meV_per_atom": 27}, "structure": {"cell": {"a": 4.164, "b": 4.699, "c": 18.935}, "sites": [["Sr", "4i", 0, 0, 0.1817], ["Ca", "2b", 0, 0.5, 0.5], ["Ga", "4j", 0.5, 0, 0.4369], ["Ge", "4i", 0, 0, 0.362]], "relaxed_in": "r²SCAN", "before_relaxation": {"source": "a calculated one, made by putting other elements into a structure from the Materials Project or the Crystallography Open Database and relaxing it with the learned potential PET-OMat", "space_group": "Immm", "cell": {"a": 4.195, "b": 4.73, "c": 19.098}, "sites": [["Sr", "4i", 0, 0, 0.1823], ["Ca", "2b", 0, 0.5, 0.5], ["Ga", "4j", 0.5, 0, 0.4369], ["Ge", "4i", 0, 0, 0.3612]]}}, "notes_on_the_results": {"notes": ["No moments survive from a start with parallel spins.", "Its electrons could fill whole bands, but these overlap the next by at least 1.34 eV."]}, "run_times": {"relaxation_and_ground_state": ["The learned potential PET-MAD, first guess at the structure, which DFT may not use (7 atoms): 12 s on 4 vCPUs (Intel Xeon).", "r²SCAN single point, 4 runs (7 atoms): from 11 s (48 k-points, spin-polarised) to 16 s (512 k-points) on 4 vCPUs (AMD EPYC), summing to 49 s.", "r²SCAN relaxation (7 atoms, 200 k-points, 5 steps): 9 s on 16 vCPUs (AMD EPYC).", "r²SCAN single point with band energies (7 atoms, 336 k-points, bands at 239 k-points): 19 s on 16 vCPUs (AMD EPYC).", "Together these used 12 vCPU-minutes."]}}